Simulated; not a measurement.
{"formula": "ZnTi2(PO4)3", "space_group": "R-3c", "property": "Bader charges", "method": {"name": "r²SCAN+U (U = 1.4 eV on Ti), with Bader's analysis of the density", "program": "our DFT code", "known_error": "In our tests on over 100 crystals, our DFT code's and VASP's mean charges of an element differed by 0.01 e in the median, and by about 0.3 e at most, in perchlorates, where our DFT code's match a calculation with all the electrons."}, "notes": ["A Bader charge is not an oxidation state: in a salt it's usually smaller, and in an alloy it also counts how the atoms share the space.", "Our own script averages the atoms' charges, and gives any maximum of the density on a bond between two like atoms of a non-metal or metalloid to those atoms.", "The remaining notes are on the crystal's structure and ground state.", "r²SCAN+U can choose the wrong magnetic order, or give one to a crystal that really has none.", "A U can give moments to a compound with one d electron that really has none, as it does the metal SrVO₃, and VO₂, whose ions really pair."], "caution": "The crystal's structure or ground state is in some doubt; see the notes after the results.", "values": {"mean_charges_e": {"Zn": 1.48, "Ti": 2.34, "P": 3.9, "O": -1.49}, "mean_basin_volumes_Å3": {"Zn": 10.2, "Ti": 7.3, "P": 2.8, "O": 15.3}}, "structure": {"cell": {"a": 8.599, "c": 20.546}, "sites": [["Zn", "6b", 0, 0, 0], ["Ti", "12c", 0, 0, 0.144], ["P", "18e", 0.2959, 0, 0.25], ["O", "36f", 0.0079, 0.1982, 0.3107], ["O", "36f", 0.0167, 0.1826, 0.9246]], "relaxed_in": "r²SCAN+U (U = 1.4 eV on Ti)", "starting_structure": "a calculated one from the Materials Project"}, "ground_state": {"method": "r²SCAN+U", "program": "our DFT code", "energy_above_hull_meV_per_atom": 17, "magnetic_order": "ferromagnetic", "kind_of_order_is_decided_in_this_method": false}, "notes_on_the_results": {"notes": ["The remaining notes are on the crystal's structure and ground state.", "The magnetic order is undecided, since the lowest states are too close to rank with confidence.", "The gap depends on the order: in r²SCAN+U and on the same k-points, another state, with opposed spins and no net moment, has a gap that is 0.05 eV wider."]}, "run_times": {"this_property": ["Our DFT code, r²SCAN+U single point with Bader charges (36 atoms, 98 k-points, spin-polarised): 45 s on 16 vCPUs (AMD EPYC)."]}}